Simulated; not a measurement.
{"formula": "MgAlC", "space_group": "R-3m", "property": "optical response and colour of a metal", "method": {"name": "r²SCAN+rVV10", "program": "dft", "known_error": "In our tests on 21 metals, its reflectance near 633 nm missed the measured one by 4 percentage points in the median, but by 19 to 28 in copper, TiN and AuAl₂, and in an earlier test by 38 in VN."}, "notes": ["The spectrum is that of independent particles, without local fields or spin–orbit coupling. The free electrons' damping isn't calculated, but taken as 0.1 eV. The transitions between bands are smeared by 0.1 eV, and their lifetimes, which would smooth peaks and dips, are left out.", "A reflectance is a flat surface's at normal incidence, and the colour is that of its mirror reflection in daylight. They and ε are means over polarisations. The film is free-standing and has that mean ε, and the sunlight is AM1.5G. The sphere is far smaller than the wavelength, and a value for a range is a mean over photon energy. The dip is the lowest clear local minimum from 390 to 750 nm, and its place is only rough.", "Local fields would change ε most for light polarised perpendicular to its layers.", "The lowest plasmon is taken as the first energy at which ε₁ rises through zero with an ε₂ under 2, or under 5 if that zero is sharp. The strongest peak of energy loss can lie far higher. Over 8 eV ε₁ often grazes zero, so the plasmon can be many eV wide, and another zero could have counted. Its energy hasn't been tested against measurement."], "structure": {"cell": {"a": 3.352, "c": 25.206}, "sites": [["Mg", "6c", 0, 0, 0.1159], ["Al", "6c", 0, 0, 0.3682], ["C", "6c", 0, 0, 0.2804]], "relaxed_in": "r²SCAN+rVV10", "starting_structure": "a calculated one from the Alexandria database"}, "values": {"unscreened_plasma_energy_of_free_electrons_eV": 2.64, "least_unscreened_plasma_energy_over_polarisations_eV": 2.0, "polarisation_of_plasmon_and_onset": "across c", "lowest_plasmon_eV": 17.39, "interband_onset_eV": 0.39, "reflectance_percent": {"450 nm": 22, "550 nm": 27, "633 nm": 35, "650 nm": 37}, "permittivity_at_633_nm": {"ε1": 2.8, "ε2": 5.8}, "dip_in_reflectance": {"wavelength_nm": 460, "reflectance_percent": 21}, "interband_ε2": {"0.5 eV": 6.4, "0.75 eV": 34, "1 eV": 24, "1.25 eV": 11, "1.5 eV": 7.8, "2 eV": 5.6, "3 eV": 7.3, "5 eV": 5.4}, "colour_CIELAB": {"L*": 59, "a*": 7, "b*": 9, "C*": 11}, "sunlight_absorbed_by_an_opaque_piece_percent": 57, "daylight_through_a_10_nm_film_percent": 59, "width_of_hyperbolic_range_eV": 0.0, "absorption_of_a_small_sphere_in_water_um2_per_um3": {"400 to 700 nm": 18, "700 to 1350 nm": 11}, "mean_interband_ε2_from_800_to_2500_nm": 19}, "ground_state": {"method": "r²SCAN+rVV10", "program": "dft", "energy_above_hull_meV_per_atom": 84, "magnetic_order": "none"}, "notes_on_the_results": {"notes": ["The free electrons' plasma energy is 2.64 eV (2.9 across c and 2.0 along c). The plasmon is given for light polarised across c, where the crystal conducts best. That polarisation's ε₁ first rises through zero at 0.44 eV, but with an ε₂ of 13 that is too damped to count as a plasmon. The lowest zero that is sharp, or has little loss, is the plasmon at 17.39 eV.", "Up to 8 eV, the mean ε₂ of the transitions between bands has local peaks of 38 at 0.8 eV, 9.0 at 3.6 eV and 9.4 at 6.8 eV. For light polarised across c, the ε₂ of the transitions between bands first reaches 1 at 0.39 eV. A clear window, in which it stays under 1 just above the plasmon, is looked for only where the plasmon lies under 5 eV.", "At 633 nm, by axis, ε is −0.91 + 4.2i across c and 10 + 8.9i along c.", "Between 0.5 and 5 eV, a small sphere of it in water absorbs with its most prominent peak at 1.85 eV, where its cross-section for each volume is 27 μm² per μm³ and ε is −1.9 + 4.6i for the polarisation that absorbs most. By 5 eV that cross-section has risen further, to 52. The sphere's plasmon needs ε₁ near −3.5 and a small ε₂.", "From 3.66 eV to 5.72 eV, ε₁ is negative for one polarisation and positive for another, and that is the widest of several such stretches. But to count as hyperbolic it has to be larger in size than ε₂ in both, and no such range is 0.05 eV wide. Within that stretch it comes nearest at 4.28 eV, where ε is 4.4 + 6.1i across c and −4.6 + 9.1i along c."]}, "run_times": {"this_property": ["r²SCAN+rVV10 single point with independent-particle optics (6 atoms, 784 k-points, 45 bands, k·p interpolation between the k-points): 19 s on 4 vCPUs (Intel Xeon)."]}}